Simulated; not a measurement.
{"formula": "CaMgNi3B", "space_group": "P6/mmm", "property": "orbital make-up of the electronic states", "method": {"name": "r²SCAN, with Löwdin's projections of the states", "program": "our DFT code", "known_error": "In our tests on 61 crystals, our DFT code and VASP agreed within 0.05 eV on a centre and 1 point on a share nine times in ten, but another choice of orbitals often changes a share by 10 to 60% of itself, and typically moves a centre by 0.1 eV, or by 0.3 for an early metal's d and 0.7 for a metal's p."}, "notes": ["Our DFT code projects the states on free atoms' orbitals, made orthogonal by Löwdin's method, and our own script averages over energy, so counts and shares are approximate.", "A shell's centre is the mean energy of the middle 80% of its filled states, over all its element's atoms, and its marks are the means around their 10% and 90% points. Its count includes its share of the bonds, so a formally empty shell has one too.", "Energies are from the Fermi level, and states are counted down to −12 eV, or −17 for B 2p. A shell may have gaps between its marks, so its centre is a mean and needn't be a level. Weight in a distant band can pull a mark far out, and the centre too.", "Densities of states are of both spins, and are converged to about 5%, except beside narrow peaks and in dips. Those at the Fermi level are averaged over about 0.1 eV, so beside a steep edge they take in its tail.", "The rest of the states lies in shells that aren't named, such as most elements' outer s, or in no orbital, as between the atoms. Most metals' empty p shells aren't projected on, so their neighbours' counts and shares take in part of that weight.", "The empty d shell of Ca is projected on for the shares, and not for the counts.", "The d shell of Ca is wide enough to take in part of the neighbours' states, so its weight at the Fermi level can be too high."], "structure": {"cell": {"a": 5.251, "c": 6.927}, "sites": [["Ca", "1a", 0, 0, 0], ["Ca", "1b", 0, 0, 0.5], ["Mg", "2c", "1/3", "2/3", 0], ["Ni", "6i", 0.5, 0, 0.3123], ["B", "2d", "1/3", "2/3", 0.5]], "relaxed_in": "r²SCAN", "starting_structure": "a calculated one, made by putting other elements into a structure from the Materials Project or the Crystallography Open Database and relaxing it with the learned potential PET-OMat"}, "values": {"filled_shells": {"Ni 3d": {"electrons_per_atom": 8.9, "centre_eV": -2.07, "lower_mark_eV": -3.8, "upper_mark_eV": -1.1}, "B 2p": {"electrons_per_atom": 2.9, "centre_eV": -4.27, "lower_mark_eV": -6.0, "upper_mark_eV": -1.3}}, "states_at_the_fermi_level_per_eV_per_atom": 0.42, "mean_states_per_eV_per_atom_in_ranges_from_the_fermi_level": {"−1.5 to 0 eV": 1.03, "−0.3 to 0 eV": 0.34, "0 to 0.3 eV": 0.42, "0 to 1.5 eV": 0.42}, "shares_at_the_fermi_level_percent": {"Ni 3d": 44, "B 2p": 15, "Ca 3d": 11, "the rest": 29}, "states_at_the_fermi_level_per_eV_per_atom_of_its_element": {"Ca 3d": 0.28, "Ni 3d": 0.37, "B 2p": 0.38}}, "ground_state": {"method": "r²SCAN", "program": "our DFT code", "energy_above_hull_meV_per_atom": 0, "magnetic_order": "none"}, "notes_on_the_results": {"notes": ["Within 1.5 eV of the Fermi level the density of states, per eV and atom and averaged over about 0.1 eV, is highest (2.66) at −1.35 eV. It stays above half of that from −2.83 to −1.07 eV, which reaches beyond those 1.5 eV. Within 1.5 eV of the Fermi level it is lowest (0.30) at −0.30 eV."]}, "run_times": {"this_property": ["Our DFT code, r²SCAN single point with density of states, 2 runs (12 atoms, 320 k-points, 2,250-point k-mesh for the density of states): 16 to 18 s each on 16 vCPUs (AMD EPYC).", "Of these, the runs added for the analysis of the shells (methods run: r²SCAN) used 4.8 vCPU-minutes.", "Of these, the runs added for the analysis of the Fermi level (methods run: r²SCAN) used 4.3 vCPU-minutes.", "A calculation may also rest on runs that weren't added for it."]}}